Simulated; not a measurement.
{"formula": "NbV5Mo6", "space_group": "Immm", "property": "optical response and colour of a metal", "method": {"name": "r²SCAN", "program": "dft", "known_error": "In our tests on 21 metals, its reflectance near 633 nm missed the measured one by 4 percentage points in the median, but by 19 to 28 in copper, TiN and AuAl₂, and in an earlier test by 38 in VN."}, "notes": ["The spectrum is that of independent particles, without local fields or spin–orbit coupling. The free electrons' damping isn't calculated, but taken as 0.1 eV. The transitions between bands are smeared by 0.1 eV, and their lifetimes, which would smooth peaks and dips, are left out.", "A reflectance is a flat surface's at normal incidence, and the colour is that of its mirror reflection in daylight. They and ε are means over polarisations. The film is free-standing and has that mean ε, and the sunlight is AM1.5G. The sphere is far smaller than the wavelength, and a value for a range is a mean over photon energy.", "The lowest plasmon is taken as the first energy at which ε₁ rises through zero with an ε₂ under 2, or under 5 if that zero is sharp. The strongest peak of energy loss can lie far higher. Over 8 eV ε₁ often grazes zero, so the plasmon can be many eV wide, and another zero could have counted. Its energy hasn't been tested against measurement."], "values": {"unscreened_plasma_energy_of_free_electrons_eV": 7.2, "least_unscreened_plasma_energy_over_polarisations_eV": 6.73, "polarisation_of_plasmon_and_onset": "along b", "lowest_plasmon_eV": 11.25, "interband_onset_eV": null, "reflectance_percent": {"450 nm": 57, "550 nm": 61, "633 nm": 60, "650 nm": 60}, "permittivity_at_633_nm": {"ε1": -1.4, "ε2": 28}, "interband_ε2": {"0.5 eV": 72, "0.75 eV": 40, "1 eV": 31, "1.25 eV": 30, "1.5 eV": 30, "2 eV": 27, "3 eV": 23, "5 eV": 16}, "plasmonic_quality_−ε1/ε2_at_633_nm": 0.05, "colour_CIELAB": {"L*": 82, "a*": -2, "b*": 3, "C*": 3}, "sunlight_absorbed_by_an_opaque_piece_percent": 33, "daylight_through_a_10_nm_film_percent": 15, "width_of_hyperbolic_range_eV": 0.0, "absorption_of_a_small_sphere_in_water_um2_per_um3": {"400 to 700 nm": 10, "700 to 1350 nm": 3.9}, "mean_interband_ε2_from_800_to_2500_nm": 37}, "structure": {"cell": {"a": 4.367, "b": 6.173, "c": 13.081}, "sites": [["Nb", "2a", 0, 0, 0], ["V", "2d", 0.5, 0, 0.5], ["V", "4i", 0, 0, 0.3332], ["V", "4j", 0.5, 0, 0.169], ["Mo", "4h", 0, 0.2442, 0.5], ["Mo", "8l", 0, 0.253, 0.169]], "relaxed_in": "r²SCAN", "starting_structure": "a calculated one from the Alexandria database"}, "ground_state": {"method": "r²SCAN", "program": "dft", "energy_above_hull_meV_per_atom": 19, "magnetic_order": "none"}, "notes_on_the_results": {"notes": ["The free electrons' plasma energy is 7.20 eV (6.7 along a, 7.7 along b and 7.1 along c). The plasmon is given for light polarised along b, where the crystal conducts best. That polarisation's ε₁ first rises through zero at 2.85 eV, but with an ε₂ of 22 that is too damped to count as a plasmon. The lowest zero that is sharp, or has little loss, is the plasmon at 11.25 eV.", "For light polarised along b, the ε₂ of the transitions between bands is already over 1 at 0.3 eV, the lowest energy that is looked at, so no onset is given. A clear window, in which it stays under 1 just above the plasmon, is looked for only where the plasmon lies under 5 eV.", "The absorption of a small sphere of it in water has no strong, clear peak between 0.5 and 5 eV, but rises to 24 μm² per μm³ by 5 eV. The sphere's plasmon needs ε₁ near −3.5 and a small ε₂.", "From 2.85 eV to 3.24 eV, ε₁ is negative for one polarisation and positive for another, and that is the widest of several such stretches. But to count as hyperbolic it has to be larger in size than ε₂ in both, and no such range is 0.05 eV wide. Within that stretch it comes nearest at 2.91 eV, where ε is −0.54 + 22i along a, 0.54 + 22i along b and 0.21 + 22i along c."]}, "run_times": {"this_property": ["r²SCAN single point with independent-particle optics (12 atoms, 320 k-points, 160-point k-mesh for the optics, 199 bands, k·p interpolation between the k-points): 3.8 min on 4 vCPUs (AMD EPYC)."]}}